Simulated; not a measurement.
{"formula": "WMoTe2Se2", "space_group": "P-6m2", "property": "phonon spectrum", "method": {"name": "harmonic phonons by finite displacements in r²SCAN+rVV10", "program": "The DFT code for the forces and phonopy 4.13 for the interpolation, with our own scripts for the force constants and sums", "known_error": "In our tests of r²SCAN on insulators without moments, the highest optical frequency at Γ, without any longitudinal shift, was typically 1.3% from the measured one (91 crystals) and the entropy at 298 K 1.2% (62), with nine in ten within about 6 and 4%, but one soft polar mode was 30% too low."}, "notes": ["The force constants are from frozen waves at 4 distinct wavevectors, on a superlattice that is at least 6 Å across.", "The LO–TO splitting is from Born charges and ε∞ found by perturbation theory with r²SCAN.", "The sums over the modes are given whether or not the crystal survives to each temperature, and leave out anharmonicity and thermal expansion.", "An instability between the calculated wavevectors could be missed, as could a weak one to a uniform strain.", "The Debye temperature is that of a Debye spectrum with the same mean frequency, and can lie far from the usual one, which rests on the sound waves.", "The dispersion's lines are in the reciprocal axes of the conventional cell, and run from Γ up to the wave that doubles the primitive cell. A point with * is interpolated, which is least sure for the lowest branches, and can make a real mode imaginary. At ζ = 0 the longitudinal modes have their shift for that direction. On a superlattice under 10 Å across, a low mode with * can be off by half or more, as one was in our test of HfVGe.", "The values leave out spin–orbit coupling.", "The remaining notes are on the crystal's structure and ground state.", "Without spin–orbit coupling, a narrow gap in r²SCAN+rVV10 of a compound of Sb, Te, Hg or Tl can be too wide as well as too narrow.", "With spin–orbit coupling a gap in r²SCAN+rVV10 is usually too narrow, so it needn't be nearer the real one than the gap without."], "caution": "Some of these results are doubtful; see the notes after them.", "values": {"has_imaginary_modes": false, "highest_frequency_cm-1": 297, "optical_frequencies_at_gamma_cm-1": [22, 22, 37, 121, 121, 169, 169, 177, 237, 237, 242, 242, 249, 295, 297], "frequencies_at_zone_boundary_cm-1": {"A": [16, 16, 16, 16, 26, 26, 121, 121, 169, 169, 177, 237, 237, 242, 242, 249, 297, 297], "M": [86, 93, 101, 112, 121, 127, 138, 161, 178, 184, 202, 217, 228, 242, 243, 251, 256, 270], "L": [86, 93, 101, 114, 120, 127, 138, 161, 178, 184, 202, 217, 228, 242, 243, 251, 256, 270]}, "dispersion_cm-1": {"(ζ, 0, 0)": {"ζ = 0": [0, 0, 0, 22, 22, 37, 121, 121, 169, 169, 177, 237, 237, 242, 249, 249, 295, 297], "ζ = 1/8*": [32, 37, 40, 48, 52, 56, 123, 132, 172, 172, 177, 230, 236, 242, 252, 255, 289, 291], "ζ = 1/4*": [60, 66, 70, 76, 92, 95, 130, 151, 165, 177, 191, 220, 233, 243, 256, 258, 271, 282], "ζ = 3/8*": [79, 86, 98, 103, 107, 120, 136, 160, 171, 182, 201, 216, 229, 243, 250, 254, 257, 273], "ζ = 1/2": [86, 93, 101, 112, 121, 127, 138, 161, 178, 184, 202, 217, 228, 242, 243, 251, 256, 270]}, "(ζ, ζ, 0)": {"ζ = 0": [0, 0, 0, 22, 22, 37, 121, 121, 169, 169, 177, 237, 237, 242, 249, 249, 295, 297], "ζ = 1/6*": [75, 78, 80, 85, 95, 102, 136, 153, 164, 181, 194, 217, 232, 242, 256, 259, 264, 279], "ζ = 1/4*": [96, 106, 108, 113, 113, 122, 150, 156, 166, 191, 198, 208, 228, 241, 242, 254, 258, 270], "ζ = 1/3*": [93, 118, 122, 126, 127, 130, 151, 158, 163, 195, 197, 200, 229, 236, 240, 253, 257, 267], "ζ = 1/2": [86, 93, 101, 112, 121, 127, 138, 161, 178, 184, 202, 217, 228, 242, 243, 251, 256, 270]}, "(0, 0, ζ)": {"ζ = 0": [0, 0, 0, 22, 22, 37, 121, 121, 169, 169, 177, 237, 237, 242, 242, 249, 297, 297], "ζ = 1/8*": [4, 4, 7, 22, 22, 36, 121, 121, 169, 169, 177, 237, 237, 242, 242, 249, 297, 297], "ζ = 1/4*": [8, 8, 14, 21, 21, 34, 121, 121, 169, 169, 177, 237, 237, 242, 242, 249, 297, 297], "ζ = 3/8*": [12, 12, 19, 19, 20, 31, 121, 121, 169, 169, 177, 237, 237, 242, 242, 249, 297, 297], "ζ = 1/2": [16, 16, 16, 16, 26, 26, 121, 121, 169, 169, 177, 237, 237, 242, 242, 249, 297, 297]}}, "density_of_states": {"bin_width_cm-1": 20, "percent_of_modes": [0, 1, 3, 5, 10, 11, 7, 6, 9, 7, 6, 7, 20, 5, 2]}, "mean_frequency_cm-1": 173, "mean_frequency_by_element_cm-1": {"W": 156, "Mo": 215, "Te": 143, "Se": 192}, "debye_temperature_of_the_mean_frequency_K": 332, "widest_gap_cm-1": 0, "zero_point_energy_meV_per_atom": 32.2, "vibrational_free_energy_meV_per_atom": {"50 K": 32, "100 K": 28, "200 K": 10, "298 K": -19, "600 K": -151, "1000 K": -386}, "vibrational_entropy_J_per_K_mol_atoms": {"50 K": 3.3, "100 K": 10.8, "200 K": 23.8, "298 K": 32.9, "600 K": 49.7, "1000 K": 62.3}, "isochoric_heat_capacity_J_per_K_mol_atoms": {"50 K": 6.6, "100 K": 15.2, "200 K": 21.6, "298 K": 23.4, "600 K": 24.5, "1000 K": 24.8}, "isochoric_specific_heat_at_298_K_J_per_g_K": 0.202, "mean_on_site_force_constant_N_per_m": {"W": 326, "Mo": 293, "Te": 176, "Se": 187}, "rms_displacement_along_one_axis_at_298_K_Å": {"W": 0.069, "Mo": 0.071, "Te": 0.076, "Se": 0.076}, "rms_displacement_along_one_axis_at_0_K_Å": {"W": 0.028, "Mo": 0.033, "Te": 0.034, "Se": 0.037}, "rms_displacement_by_axis_at_298_K_Å": {"W": {"c": 0.069, "perpendicular to c": 0.069}, "Mo": {"c": 0.065, "perpendicular to c": 0.074}, "Te": {"c": 0.074, "perpendicular to c": 0.077}, "Se": {"c": 0.073, "perpendicular to c": 0.078}}}, "structure": {"cell": {"a": 3.412, "c": 13.708}, "sites": [["W", "1a", 0, 0, 0], ["Mo", "1d", "1/3", "2/3", 0.5], ["Te", "2g", 0, 0, 0.3655], ["Se", "2h", "1/3", "2/3", 0.1187]], "relaxed_in": "r²SCAN+rVV10", "starting_structure": "a calculated one from the Alexandria database"}, "ground_state": {"method": "r²SCAN+rVV10", "program": "dft", "energy_above_hull_meV_per_atom": 35, "magnetic_order": "none"}, "notes_on_the_results": {"notes": ["The optical frequencies at Γ are without the shift of the longitudinal modes, which takes none above the highest.", "The zone's boundary is listed only where a wave doubles the cell. The softest mode there has 73% of its kinetic energy on Te and 27% on Mo, and moves the atoms mostly perpendicular to c.", "The spectrum has no gap wider than 6 cm⁻¹.", "The displacements are rough, since they rest on long waves that slide layers, chains or molecules past one another."]}, "run_times": {"this_property": ["r²SCAN+rVV10 single point (6 atoms, 576 k-points): 41 s on 4 vCPUs (AMD EPYC).", "r²SCAN+rVV10 single point, 23 runs: from 11 s (6 atoms, 576 k-points) to 45 s (12 atoms, 288 k-points) on 16 vCPUs (AMD EPYC), summing to 10 min.", "r²SCAN DFPT permittivity and Born charges with their ground state (6 atoms, 363 k-points, further k-points of its own for the field's response): 20 s on 16 vCPUs (AMD EPYC).", "phonopy, phonon spectrum and thermal properties from given force constants (6 atoms): 1 s on 4 vCPUs (Intel Xeon).", "phonopy, phonon density of states from given force constants (6 atoms): 1 s on 4 vCPUs (Intel Xeon).", "phonopy, phonon dispersion from given force constants (6 atoms): 1 s on 4 vCPUs (Intel Xeon).", "Together these used 2.9 vCPU-hours."]}}